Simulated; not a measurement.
{"formula": "C16H12ClFO3S", "space_group": "P-1", "property": "band gap", "method": {"name": "HSE06, without phonons or spin–orbit coupling, but for the values that name the coupling", "program": "dft", "known_error": "In our tests on crystals of molecules or rare-gas atoms, HSE06's gap was 2 to 4.6 eV narrower than our G₀W₀'s and 3.8 narrower than one measured band gap, though 0.3 above one edge of absorption."}, "notes": ["Coordinates of k are in the reciprocal axes of the conventional cell."], "values": {"band_gap_eV": 4.23, "gap_type": "direct", "valence_top_at": "Γ", "conduction_bottom_at": "Γ", "least_direct_gap_eV": 4.23, "band_gap_with_spin_orbit_eV": 4.23}, "structure": {"cell": {"a": 8.21, "b": 9.751, "c": 9.933, "alpha": 73.99, "beta": 67.09, "gamma": 74.77}, "sites": [["C", "2i", 0.0148, 0.2954, 0.4979], ["C", "2i", 0.0851, 0.9188, 0.3381], ["C", "2i", 0.089, 0.0065, 0.6376], ["C", "2i", 0.1259, 0.776, 0.4061], ["C", "2i", 0.1117, 0.6493, 0.0049], ["C", "2i", 0.1556, 0.6045, 0.8714], ["C", "2i", 0.1774, 0.5695, 0.1177], ["C", "2i", 0.1912, 0.2219, 0.4719], ["C", "2i", 0.2286, 0.078, 0.5401], ["C", "2i", 0.2721, 0.4749, 0.8427], ["C", "2i", 0.2917, 0.4384, 0.0919], ["C", "2i", 0.3175, 0.4255, 0.701], ["C", "2i", 0.3367, 0.3964, 0.9562], ["C", "2i", 0.387, 0.3227, 0.1742], ["C", "2i", 0.3979, 0.9171, 0.8952], ["C", "2i", 0.4811, 0.2222, 0.0858], ["H", "2i", 0.014, 0.592, 0.554], ["H", "2i", 0.1156, 0.8952, 0.693], ["H", "2i", 0.0971, 0.6702, 0.7886], ["H", "2i", 0.1425, 0.6076, 0.2195], ["H", "2i", 0.199, 0.3991, 0.6957], ["H", "2i", 0.2641, 0.7212, 0.3827], ["H", "2i", 0.2722, 0.9165, 0.9897], ["H", "2i", 0.3654, 0.021, 0.5186], ["H", "2i", 0.4215, 0.3291, 0.6908], ["H", "2i", 0.3687, 0.9353, 0.7932], ["H", "2i", 0.3634, 0.5107, 0.6052], ["H", "2i", 0.4574, 0.0065, 0.8915], ["O", "2i", 0.3176, 0.4615, 0.378], ["O", "2i", 0.4524, 0.2656, 0.9532], ["O", "2i", 0.4679, 0.7737, 0.6182], ["S", "2i", 0.3717, 0.3139, 0.3554], ["Cl", "2i", 0.0356, 0.1876, 0.9675], ["F", "2i", 0.2211, 0.9882, 0.245]], "relaxed_in": "r²SCAN+rVV10", "starting_structure": "a measured one from the Crystallography Open Database"}, "ground_state": {"method": "r²SCAN+rVV10", "program": "dft", "energy_above_hull_meV_per_atom": 252, "band_gap_eV": 3.5, "magnetic_order": "none"}, "notes_on_the_results": {"notes": ["The valence bands are as high at the zone-boundary point k = (0, 0, 0.5), to within 0.01 eV.", "Spin–orbit coupling doesn't change the gap in r²SCAN on this structure, and so is taken not to change HSE06's."]}, "run_times": {"this_property": ["HSE06 single point with band energies (68 atoms, 12 k-points, bands at 6 k-points): 50 s on 32 vCPUs (Intel Xeon).", "r²SCAN single point, 2 runs (68 atoms): 26 s (18 k-points) and 50 s (60 k-points) on 16 vCPUs (Intel Xeon).", "r²SCAN single point with band energies, 2 runs (68 atoms, 18 k-points): 29 s (bands at 15 k-points) and 49 s (bands at 68 k-points) on 16 vCPUs (Intel Xeon).", "r²SCAN+SOC single point with band energies (68 atoms, 18 k-points, with a search for the band edges over many further k-points): 59 s on 16 vCPUs (Intel Xeon).", "Together these used 83 vCPU-minutes.", "Of these, the runs added for a study of the band edges with spin–orbit coupling (methods run: r²SCAN, r²SCAN+SOC) used 57 vCPU-minutes.", "A calculation may also rest on runs that weren't added for it."]}}